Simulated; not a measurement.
{"formula": "Ba3Er4O9", "space_group": "R32", "property": "large polarons", "method": {"name": "r²SCAN, by Fröhlich's model and Feynman's solution of it, from the band masses, the Born charges and the vibrations at Γ", "program": "our DFT code", "known_error": "In our tests on six simple semiconductors and halides, the electrons' coupling lay within 20% of the value that follows from measurements in five (listed by Devreese, arXiv:cond-mat/0004497) and was half of it in CuCl (whose measured phonon we took from memory), and holes, edges of d or f bands and compounds of Pb, Bi or Po weren't tested; none of those tests used our PAW files with 4f in the core."}, "notes": ["With 4f held in the core, the band edges are those of the other electrons, and the real crystal may have a 4f level between them.", "Masses are in electron masses, at the polar phonons' energy from each band edge, and α is the Fröhlich coupling. The model leaves out short-range forces, which can trap a carrier whatever its α.", "Here k is in the reciprocal vectors of the cell that is given.", "The remaining notes are on the crystal's structure and ground state.", "A measured crystal that otherwise matches it is reported with a distortion to a lower symmetry, which the calculated one lacks.", "Er is calculated as trivalent, with its 4f electrons held in the core, so their moment and levels are left out. Its PAW file is pslibrary's, regenerated with an added f projector that was set by agreement with VASP.", "The gap in r²SCAN is usually too narrow, but the 4f levels that are left out, above all Pr's and Tb's, can really lie inside a wide gap, and make the real one narrower still."], "caution": "Some of these results are doubtful; see the notes after them.", "values": {"electron_frohlich_coupling": null, "electron_polaron_binding_meV": null, "electron_polaron_mass_m_e": null, "hole_frohlich_coupling": null, "hole_polaron_binding_meV": null, "hole_polaron_mass_m_e": null, "mean_longitudinal_polar_phonon_meV": null}, "structure": {"cell": {"a": 6.041, "c": 25.128}, "sites": [["Ba", "3a", 0, 0, 0], ["Ba", "6c", 0, 0, 0.4177], ["Er", "6c", 0, 0, 0.1569], ["Er", "6c", 0, 0, 0.2819], ["O", "9d", 0.5569, 0, 0], ["O", "18f", 0.0132, 0.4536, 0.4438]], "relaxed_in": "r²SCAN", "starting_structure": "a measured one from the Crystallography Open Database"}, "ground_state": {"method": "r²SCAN", "program": "our DFT code", "energy_above_hull_meV_per_atom": 11, "magnetic_order_without_4f_moments": "none"}, "notes_on_the_results": {"notes": ["A polar vibration is so soft that the coupling depends on small errors in the forces. The lowest polar one lies at 21 cm⁻¹, and its kinetic energy is 81% Ba and 12% O. Adding (2.5 meV)² to the square of each vibration's energy changes the coupling by more than our limit of 8%.", "ε∞ is 3.92 and ε₀ is too large to be sure of, and 1/ε∞ − 1/ε₀, as a mean over directions, is 0.225. The longitudinal polar modes that screen most lie between 10 and 76 meV. One mean stands for them only roughly. Of all this, only ε∞ counts as a value.", "Electrons, at Γ: the conductivity mass is 0.62, and α uses ⟨√m⟩² = 0.64. Summed over the polar modes, α is 3.58, and with a mean phonon of 41 meV the length √(ħ/2mω) is 12.0 Å. The polaron is bound by 155 meV, and its mass is 1.5. Another valley at the zone-boundary point k = (0.5, 0, 0.5), 0.11 eV further from the gap, is left out. None of these numbers for the electrons counts as a value, since they rest on that soft vibration.", "Holes, at Γ: the conductivity mass is 1.2, and α uses ⟨√m⟩² = 1.4. Summed over the polar modes, α is 5.23, and with a mean phonon of 42 meV the length √(ħ/2mω) is 8.1 Å. The polaron is bound by 236 meV, and its mass is 13. With the band's anisotropy, the coupling is taken to add to the polaron's mass as α = 6.62 would in a round band. By direction and band, the masses run from about 0.58 to 2.5 or more, so one mass stands for them only roughly. The polaron's mass is unsure, since at so strong a coupling it rises steeply with any error in α, and the carrier may trap itself. Another valley at a point near k = (0, 0.33, 0.64), 0.07 eV further from the gap, is left out. None of these numbers for the holes counts as a value, since they rest on that soft vibration.", "The remaining notes are on the crystal's structure and ground state.", "The crystal's relaxation began in space group R3 with 16 atoms in the primitive cell, and ended within 0.03 Å of the higher symmetry of space group R32."]}, "run_times": {"this_property": ["Our DFT code, r²SCAN DFPT Γ-point phonons, permittivity and Born charges with their ground state (16 atoms, 49 k-points, 64-point k-mesh for the field's response in a reduced basis): 10 min on 16 vCPUs (Intel Xeon).", "Our DFT code, r²SCAN single point with band energies (16 atoms, 49 k-points, bands at 77 k-points): 12 s on 16 vCPUs (AMD EPYC).", "Our DFT code, r²SCAN single point with band energies, 6 runs (16 atoms, 49 k-points): from 13 s (bands at 18 k-points) to 38 s (bands at 22 k-points) on 4 vCPUs, summing to 2.2 min.", "Together these used 2.9 vCPU-hours."]}}